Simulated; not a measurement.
{"formula": "K6YbBr8", "space_group": "Fm-3m", "property": "Bader charges", "method": {"name": "r²SCAN+rVV10, with Bader's analysis of the density", "program": "our DFT code", "known_error": "In our tests on over 100 crystals, our DFT code's and VASP's mean charges of an element differed by 0.01 e in the median, and by about 0.3 e at most, in perchlorates, where our DFT code's match a calculation with all the electrons."}, "notes": ["A Bader charge is not an oxidation state: in a salt it's usually smaller, and in an alloy it also counts how the atoms share the space.", "Our own script averages the atoms' charges, and gives any maximum of the density on a bond between two like atoms of a non-metal or metalloid to those atoms.", "The values leave out spin–orbit coupling.", "The remaining notes are on the crystal's structure and ground state.", "r²SCAN binds trivalent Yb too weakly, by about 0.6 eV for each Yb atom beyond its usual error, and divalent YbCl₂ by 0.4, in our tests against measurement.", "r²SCAN puts ytterbium's filled 4f states too high, so the real gap may be much wider than r²SCAN's.", "The ground state's two gaps alone don't show whether spin–orbit coupling has inverted the bands.", "With spin–orbit coupling a gap in r²SCAN+rVV10 is usually too narrow, unless the bands are inverted, so it needn't be nearer the real one than the gap without."], "structure": {"cell": {"a": 12.995}, "sites": [["K", "24d", 0, 0.25, 0.25], ["Yb", "4a", 0, 0, 0], ["Br", "8c", 0.25, 0.25, 0.25], ["Br", "24e", 0.2238, 0, 0]], "relaxed_in": "r²SCAN+rVV10", "starting_structure": "a guess, made by putting other elements into another crystal's structure, and relaxing or resizing it with learned potentials"}, "values": {"mean_charges_e": {"K": 0.84, "Yb": 1.54, "Br": -0.82}, "mean_basin_volumes_Å3": {"K": 22.0, "Yb": 17.2, "Br": 44.8}}, "ground_state": {"method": "r²SCAN+rVV10", "program": "our DFT code", "energy_above_hull_meV_per_atom": 10, "magnetic_order": "none"}, "notes_on_the_results": {"notes": ["The basins leave out 7% of the cell, where the density is under 0.001 electrons per bohr³."]}, "run_times": {"this_property": ["Our DFT code, r²SCAN+rVV10 single point with Bader charges (15 atoms, 4×4×4 k-mesh): 38 s on 4 vCPUs (Intel Xeon)."]}}